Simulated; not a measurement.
{"formula": "Li4CeSc3S8", "space_group": "R-3m", "property": "magnetic ground state among collinear orders", "method": {"name": "r²SCAN", "program": "dft", "known_error": "On compounds of Ce, Yb and the actinides in our tests, it told rightly whether a magnet has a net moment or is an antiferromagnet in 29 of 41, and gave moments to 30 of 43 that have no magnetic order. Its competing phases and elements may have used any of our builds. Put on one zero, their energies agreed within 0.13 meV per atom in nine of ten, but about one magnetic run in fifty ended in another state."}, "notes": ["The moments are spins alone, and a site's is that within a sphere whose radius is about 0.4 of its atom's shortest bond.", "The polarisation is averaged over about 0.1 eV.", "r²SCAN leaves the 4f electron of trivalent Ce at the Fermi level, which can make an insulator a metal. A partly filled 4f shell has several states in r²SCAN, and a calculation can end in one that is up to 0.1 eV per atom above the lowest.", "r²SCAN can give a metal moments that are too large, or that the real one lacks, and can choose the wrong order.", "The moment on Ce is the spin alone, without the orbital moment, which opposes the spin and is usually larger."], "caution": "Some of these results are doubtful; see the notes after them.", "values": {"magnetic_order": "ferromagnetic", "kind_of_order_is_decided_in_this_method": false, "net_moment_μB_per_formula_unit": 1.0, "magnetisation_T": 0.038, "site_moments_μB": {"Ce": 0.94}, "spin_polarisation_at_fermi_level_percent": 71, "list_of_orders": [{"order": "parallel spins", "energy_meV_per_magnetic_atom": 0}, {"order": "spins opposed in all of the Ce–Ce pairs at 7.52 Å", "energy_meV_per_magnetic_atom": 0.3}, {"order": "spins opposed in 1/3 of the Ce–Ce pairs at 7.52 Å", "energy_meV_per_magnetic_atom": 0.3}, {"order": "spins opposed in 2/3 of the Ce–Ce pairs at 7.52 Å", "energy_meV_per_magnetic_atom": 0.5}]}, "structure": {"cell": {"a": 7.595, "c": 18.33}, "sites": [["Li", "3a", 0, 0, 0], ["Li", "9e", 0.5, 0, 0], ["Ce", "3b", 0, 0, 0.5], ["Sc", "9d", 0.5, 0, 0.5], ["S", "6c", 0, 0, 0.2457], ["S", "18h", 0.1568, 0.8432, 0.0848]], "relaxed_in": "r²SCAN", "starting_structure": "a calculated one from the Alexandria database"}, "ground_state": {"method": "r²SCAN", "program": "dft", "energy_above_hull_meV_per_atom": 40}, "notes_on_the_results": {"notes": ["By their coarse meshes of k-points, the list's energies can be several meV off.", "The magnetic order is undecided, since the lowest states are too close to rank with confidence. One of them has opposed spins and no net moment, and the values are for another. The spins lie 7.5 Å or more apart and hardly couple, so they would be paramagnetic at all but the lowest temperatures.", "This is the lowest state found from seven collinear starts. The list's distances and energies, per Ce, are from rougher runs with fewer k-points, on the structure relaxed from parallel spins. With the full k-points, and relaxed only where that promised a gain, the best other state lies within 0.1 meV per Ce of it. The list leaves out the state without moments, which lies at +491.", "The ground state's Fermi level lies about 0.1 eV above a gap of about 1.9 eV, with 1 electron between them for every 16 atoms. The minority spin has a gap of 2.05 eV, with the Fermi level within 0.05 eV of its upper edge."]}}